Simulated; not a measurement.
{"formula": "CaC2", "space_group": "I4/mmm", "property": "point defect", "of": {"defect": "C vacancy"}, "method": {"name": "r²SCAN supercell at one k-point, searched from several starting structures in PBEsol, corrected for its size, and set against HSE06's band edges", "program": "VASP 6.6.1, with our DFT code for the band edges and the permittivity, and pydefect 0.10.1 for the correction"}, "notes": ["Charges from +2 to −2 were calculated, in a supercell of 48 atoms whose images lie 10.0 Å apart. There, at one mean-value k-point, away from Γ, VASP relaxed 13 defect structures with PBEsol, and then, with r²SCAN, the best at each charge that the defect held. A relaxation stops, often at its first step in the second functional, once it is predicted to gain under 4 meV more in the first or 8 meV in the second, and that gain is counted. One that runs out of steps may have up to 50 meV left. The size correction (after Kumagai and Oba) uses a static permittivity of 7.4 to 10.3 by axis.", "The remaining notes are on the crystal's structure and ground state.", "The gap in r²SCAN is typically 20 to 30% too narrow, by our tests."], "caution": "Some of these results are doubtful; see the notes after them.", "values": {"host_band_gap_eV": 2.61, "stable_charges": [1, 0], "transition_levels": [{"charges": "+1/0", "above_valence_band_eV": 1.67, "below_conduction_band_eV": 0.94}], "formation_energy_with_fermi_level_at_valence_band_top_eV": {"+1": 1.25, "0": 2.92, "-2": 9.0}, "formation_energy_with_fermi_level_in_mid_gap_eV": 2.55, "growth_for_these_energies": {"favours_the_defect": "most", "chemical_potentials_from_elements_at_0_K_eV": {"C": 0.0}, "in_equilibrium_with": ["the phases into which the crystal would decompose, in its place", "elemental C"]}, "unpaired_electrons": {"+1": 1, "0": 2}, "capture_of_a_carrier": {"charge_before": 0, "captures": "hole", "zero_phonon_line_eV": 1.67, "relaxation_energy_eV": 0.86, "mean_phonon_energy_meV": 34, "huang_rhys_factor": 25.2, "classical_barrier_to_nonradiative_capture_eV": 0.19, "emission_peak_if_radiative_eV": 0.81, "emission_width_at_300_K_eV": 0.53}}, "structure": {"cell": {"a": 3.866, "c": 6.393}, "sites": [["Ca", "2a", 0, 0, 0], ["C", "4e", 0, 0, 0.4021]], "relaxed_in": "r²SCAN", "starting_structure": "a calculated one from the Materials Project"}, "ground_state": {"method": "r²SCAN", "program": "our DFT code", "energy_above_hull_meV_per_atom": 94, "magnetic_order": "none"}, "notes_on_the_results": {"notes": ["Aligned by the mean electrostatic potential, HSE06's valence-band top lies 0.65 eV below r²SCAN's, and its conduction-band bottom 0.29 eV above r²SCAN's, whose gap is 1.67 eV with the supercell's settings. Unless it is said below, a deep level stays put while those edges move, so its depth changes by that edge's shift.", "No negative state was found to be stable in the gap (though the crossing (0/−2) lies only 0.43 eV inside the conduction band).", "At a charge of 0, with two unpaired electrons and 81% of the atoms' spin on one C, its nearest C (at first 1.25 Å away) moves about 0.35 Å inwards. At a charge of +1, with one unpaired electron and 70% of the atoms' spin on one C, its nearest C (at first 1.25 Å away) moves about 0.65 Å inwards.", "These energies put the crystal 94 meV per atom above its competing phases of other formulas, so it is taken as level with them, which narrows the chemical potentials' range or fixes them.", "At a charge of 0 the defect can capture a hole from the valence-band top, which frees 1.67 eV. The atoms then move, by 2.6 amu^½ Å in mass-weighted distance, and give 0.86 eV to phonons, so the emission peaks at 0.81 eV. Of that relaxation, 0.35 eV is the correction for the cell's size, mostly for the ions' polarisation beyond it. The motion and its forces are only those within the cell. By the forces that set off that motion, the phonons' mean energy is 34 meV, and so the Huang–Rhys factor is 25. That makes the band 0.40 eV wide at half its height in the cold, and 0.53 eV at 300 K. The two states' parabolas cross 0.19 eV up, which is the classical barrier to capture without light. Any error in HSE06's gap passes into these energies. Stiff modes rule the phonons' mean energy, so the Huang–Rhys factor is a lower bound. In our tests in GaN, this method's emission peaks were 0.15 to 0.9 eV too low.", "With the Fermi level at the valence-band top, the formation energy is 2.44 eV at a charge of +2. By these runs that charge is never stable, and in a larger cell the defect may not keep it.", "No growth is in equilibrium with so unstable a crystal. Its own atoms' chemical potentials are on average 0.09 eV higher than those that are used, and one element's may be many times that, which would shift the formation energies, but not the levels.", "Each charge's spin was chosen at a k-point that splits degenerate levels, and in PBEsol unless another came close there, so a higher one may be the true one. HSE06 often makes so wide a gap too narrow, by a few tenths of an eV or, in the widest, by over 2 eV, so levels may lie further from one edge or both than is given, and one just inside the true gap may be missed. The edges' error also passes into the formation energies of charged states, and of those with a shallow or localised carrier.", "Another form of this crystal is 4 meV per atom lower, so this one may be unstable to a distortion that this supercell can't hold."], "on_the_method": {"known_error": "This sort of defect wasn't checked systematically, but donors' levels deeper than 0.1 eV were 0.4 eV from measured ones on average, and anion vacancies' 0.6 eV; formation energies were 0.5 eV off for Schottky and Frenkel pairs, nearly all in halides, and a like calculation of neutral oxygen vacancies was 0.8 eV off."}}, "run_times": {"this_property": ["Our DFT code, r²SCAN single point (3 atoms, 200 k-points): 4 s on 4 vCPUs (AMD EPYC).", "Our DFT code, HSE06 single point with band energies (3 atoms, 6×6×6 k-mesh, bands at 3 k-points): 11 s on 16 vCPUs (AMD EPYC).", "Our DFT code, r²SCAN single point with band energies (3 atoms, 432 k-points, bands at 4 k-points): 4 s on 4 vCPUs (AMD EPYC).", "Our DFT code, r²SCAN DFPT Γ-point phonons, permittivity and Born charges with their ground state (3 atoms, 7×7×7 k-mesh, further k-points of its own for the field's response): 14 s on 4 vCPUs (AMD EPYC).", "pydefect, finite-size charge corrections, 17 runs: 2 to 3 s each on 4 vCPUs, summing to 37 s.", "Its runs, timed or not, include those on the perfect crystal, and any on an element, but not those behind its hull of competing phases."]}}